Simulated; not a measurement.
{"formula": "MnReF6", "space_group": "R-3", "property": "electric field gradients and quadrupole couplings", "method": {"name": "r²SCAN+U (U = 1.7 eV on Mn)", "program": "dft", "known_error": "In our tests on 74 crystals, none a known magnet or with a U, 83 quadrupole couplings lay typically 10% from the measured ones, but small ones can be far off, and in four salts with nearly degenerate d orbitals Fe's Mössbauer splittings were mostly 1.6 to 3 times too large."}, "notes": ["The gradients are for atoms at rest. Vzz is the tensor's principal value of largest size. A coupling is the size of eQVzz/h, for the isotope's tabulated quadrupole moment Q (Stone, IAEA, INDC(NDS)-0833, 2021). The gradients are calculated with harder PAW data than usual, which can change the gradients at elements other than Re by about a tenth.", "Spin–orbit coupling is left out, which can move the gradients at and beside Re. In our tests it moved some heavy elements' by next to nothing, and Bi's in Bi₂Se₃ by over half.", "The gradients are those of the magnetic state, whose order, uneven filling of the orbitals or slight distortion can give a site a gradient or an asymmetry that the structure's symmetry forbids. Where it makes a site's atoms differ, the largest is given. An NQR line leaves out the hyperfine field of that order, which would split it.", "The remaining notes are on the crystal's structure and ground state.", "With spin–orbit coupling a gap in r²SCAN+U is usually too narrow, so it needn't be nearer the real one than the gap without.", "The magnetic orders were compared without spin–orbit coupling, which is strong on Re, and can change which is lowest.", "r²SCAN+U can choose the wrong magnetic order, or give one to a crystal that really has none."], "caution": "The crystal's structure or ground state is in some doubt; see the notes after the results.", "values": {"sites": {"Mn": {"Vzz_1e21_V_per_m2": -0.71, "asymmetry": 0.0, "isotope": "55Mn", "quadrupole_coupling_size_MHz": 5.63, "highest_NQR_line_MHz": 1.69}, "Re": {"Vzz_1e21_V_per_m2": -1.79, "asymmetry": 0.0, "Vzz_axis": "along c", "isotope": "187Re", "quadrupole_coupling_size_MHz": 83.7, "highest_NQR_line_MHz": 25.1}, "F": {"Vzz_1e21_V_per_m2": 12.4, "asymmetry": 0.18}}}, "structure": {"cell": {"a": 5.232, "c": 14.343}, "sites": [["Mn", "3a", 0, 0, 0], ["Re", "3b", 0, 0, 0.5], ["F", "18f", 0.0142, 0.3799, 0.2466]], "relaxed_in": "r²SCAN+U (U = 1.7 eV on Mn)", "starting_structure": "a calculated one, made by putting other elements into a structure from the Materials Project or the Crystallography Open Database and relaxing it with the learned potential PET-OMat"}, "ground_state": {"method": "r²SCAN+U", "program": "dft", "energy_above_hull_meV_per_atom": 0, "magnetic_order": "ferrimagnetic"}, "notes_on_the_results": {"notes": ["By Löwdin's projections, Re's d orbitals hold 4.64 electrons, and dxy + dx²−y² − (dxz + dyz)/2 − dz² is +0.02, with z along the axis of Vzz. These counts move charge from anions to cations, so they compare only between sites with like neighbours, and to about 0.03 electron. A positive imbalance makes Vzz more positive, but uneven p orbitals, which aren't counted, often outweigh it.", "The remaining notes are on the crystal's structure and ground state.", "The crystal has moments on Re, which has no U, and in our tests on such compounds the gap in r²SCAN+U was typically a third of HSE06's."]}, "run_times": {"this_property": ["r²SCAN+U single point with electric field gradients (8 atoms, 432 k-points, spin-polarised, 800 eV cutoff): 82 s on 4 vCPUs (Intel Xeon).", "r²SCAN+U single point (8 atoms, 432 k-points, spin-polarised): 61 s on 4 vCPUs (Intel Xeon).", "Together these used 9.5 vCPU-minutes."]}}